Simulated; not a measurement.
{"formula": "Sm(HCO2)3", "space_group": "R3m", "property": "band gap under pressure", "method": {"name": "r²SCAN, from cells of slightly less and more volume with the shape and atoms relaxed, at 0 K", "program": "our DFT code", "known_error": "In our tests of r²SCAN on nine mostly stiff crystals without moments, the gap's dE/d ln V was on average 1.0 eV from the measured one and its dE/dP 7 meV per GPa, though a soft crystal's error per GPa can be many times that; none of those tests used our PAW files with 4f in the core."}, "notes": ["With 4f held in the core, the band edges are those of the other electrons, and the real crystal may have a 4f level between them.", "The remaining notes are on the crystal's structure and ground state.", "Sm is calculated as trivalent, with its 4f electrons held in the core, so their moment and levels are left out. Its PAW file is pslibrary's, regenerated with an added f projector that was set by agreement with VASP.", "Sm's empty 4f level may really lie below the conduction band, and narrow the gap.", "The gap in r²SCAN is usually too narrow, unless a real 4f level lies inside it."], "structure": {"cell": {"a": 10.493, "c": 4.029}, "sites": [["Sm", "3a", 0, 0, 0], ["H", "9b", 0.1614, 0.8386, 0.469], ["C", "9b", 0.18, 0.82, 0.2101], ["O", "9b", 0.1329, 0.8671, 0.9834], ["O", "9b", 0.2489, 0.7511, 0.162]], "relaxed_in": "r²SCAN", "starting_structure": "a measured one from the Crystallography Open Database"}, "values": {"gap_slope_with_pressure_meV_per_GPa": -15.8, "gap_slope_with_log_volume_eV": 1.39, "least_direct_gap_slope_with_log_volume_eV": 1.38, "hydrostatic_bulk_modulus_GPa": 87.7}, "ground_state": {"method": "r²SCAN", "program": "our DFT code", "energy_above_hull_meV_per_atom": 125, "band_gap_eV": 4.66, "magnetic_order_without_4f_moments": "none"}, "notes_on_the_results": {"notes": ["With 2% less and more volume (steps of 0.02 in ln V), and the shape and atoms relaxed, the pressure changes by +1.85 and −1.66 GPa, which is a bulk modulus of 87.7 GPa. Each 1% of volume changes a by 0.30% and c by 0.41%.", "The r²SCAN gap changes by −29 meV when squeezed and by +26 meV when stretched, so dE/d ln V is 1.39 eV and dE/dP is −15.8 meV per GPa.", "The gap stays direct, so the least direct gap has nearly the same slope."]}, "run_times": {"this_property": ["Our DFT code, r²SCAN relaxation in a fixed cell, 5 runs (13 atoms, 320 k-points): from 6 s (3 steps) to 16 s (5 steps) on 16 vCPUs (AMD EPYC), summing to 50 s.", "Our DFT code, r²SCAN single point with band energies, 3 runs (13 atoms, 112 k-points): from 10 s to 12 s (both of those: bands at 44 k-points) on 4 vCPUs (AMD EPYC), summing to 33 s.", "Together these used 16 vCPU-minutes."]}}